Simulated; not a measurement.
{"series": "Core levels after adsorption of AlCl3 on H-ended (100) faces", "what_changes": "the semiconductor", "about": "These values are gathered from the members' own records, and the series may have further members that aren't given here. A pair of members is compared in the methods that have both. The methods disagree on it if two put it in opposite orders, each by more than any stated margin, and it's otherwise too close to tell if one is within that margin. Signs are counted likewise. A percentage is null where the mean size is within the margin. Agreement between methods doesn't show that they're right.", "quantities": [{"quantity": "Al 2p3/2 binding energy from the clean face's vacuum level, in eV", "methods_and_checks": ["Plane-wave PAW DFT in VASP 6.6.1, as the difference of total energies with and without a core hole, corrected on a surface for the hole's periodic images. Each functional takes the same structure, which r²SCAN+rVV10 in our DFT code relaxed, mostly from a learned potential's proposal. Each element's binding energies are tied to one measured line, so the functionals' agreement on their size shows little, and it's their changes between members that test them. The runs have a frozen core, and on our test molecules r²SCAN's 2p shifts of Al, Si, P and S were on average 6 to 7% larger than all-electron PySCF's, by up to 0.6 eV, and some metals' were off by as large a share or more. A small shift whose initial- and final-state parts nearly cancel can be off by a larger one. A member with unlike atoms of an element gives the sort that its note names. Unless the quantity names an element, that atom can be of another element from one member to the next, as the one that binds comes first. Outside metals each face has its own zero, its vacuum level, so a change of binding energy between faces includes that of their potentials, and spectra wouldn't show it as it stands. Members can differ in their site and coverage, and their own records have the known errors."], "members": [{"member": "Si(100)-(2×1), with one H on each dimer atom", "note": "2p3/2 of Al in AlCl3, bonded to H and 3 Cl; its sort is unchecked against measurements", "r²SCAN": 79.86, "HSE06": 79.85, "PBEsol": 79.57}, {"member": "Si₀.₅Ge₀.₅(100)-(2×1), with one H on each dimer atom", "note": "2p3/2 of Al in AlCl3, bonded to H and 3 Cl; its sort is unchecked against measurements", "r²SCAN": 79.64, "HSE06": 79.62, "PBEsol": 79.36}], "agreement": {"margin": 0.1, "all methods": {"on_each_member's_sign": {"agree": 2, "disagree": 0}, "on_each_pair's_order": {"agree": 1, "disagree": 0}}, "HSE06 against r²SCAN": {"on_each_member's_sign": {"agree": 2, "disagree": 0}, "on_each_pair's_order": {"agree": 1, "disagree": 0}, "mean_difference": -0.015, "mean_absolute_difference_as_percent_of_the_mean_size": 0.0, "mean_absolute_difference_in_changes_between_members_as_percent_of_their_mean_size": 4.5}, "PBEsol against r²SCAN": {"on_each_member's_sign": {"agree": 2, "disagree": 0}, "on_each_pair's_order": {"agree": 1, "disagree": 0}, "mean_difference": -0.285, "mean_absolute_difference_as_percent_of_the_mean_size": 0.4, "mean_absolute_difference_in_changes_between_members_as_percent_of_their_mean_size": 4.5}}}, {"quantity": "shift from free AlCl3's Al bonded to 3 Cl, in eV", "methods_and_checks": ["Plane-wave PAW DFT in VASP 6.6.1, as the difference of total energies with and without a core hole, corrected on a surface for the hole's periodic images. Each functional takes the same structure, which r²SCAN+rVV10 in our DFT code relaxed, mostly from a learned potential's proposal. Each element's binding energies are tied to one measured line, so the functionals' agreement on their size shows little, and it's their changes between members that test them. The runs have a frozen core, and on our test molecules r²SCAN's 2p shifts of Al, Si, P and S were on average 6 to 7% larger than all-electron PySCF's, by up to 0.6 eV, and some metals' were off by as large a share or more. A small shift whose initial- and final-state parts nearly cancel can be off by a larger one. A member with unlike atoms of an element gives the sort that its note names. Unless the quantity names an element, that atom can be of another element from one member to the next, as the one that binds comes first. Outside metals each face has its own zero, its vacuum level, so a change of binding energy between faces includes that of their potentials, and spectra wouldn't show it as it stands. Members can differ in their site and coverage, and their own records have the known errors."], "members": [{"member": "Si(100)-(2×1), with one H on each dimer atom", "note": "2p3/2 of Al in AlCl3, bonded to H and 3 Cl; counted from free AlCl3's Al bonded to 3 Cl; its sort is unchecked against measurements", "r²SCAN": -2.78, "HSE06": -2.79, "PBEsol": -2.84}, {"member": "Si₀.₅Ge₀.₅(100)-(2×1), with one H on each dimer atom", "note": "2p3/2 of Al in AlCl3, bonded to H and 3 Cl; counted from free AlCl3's Al bonded to 3 Cl; its sort is unchecked against measurements", "r²SCAN": -3.0, "HSE06": -3.01, "PBEsol": -3.05}], "agreement": {"margin": 0.1, "all methods": {"on_each_member's_sign": {"agree": 2, "disagree": 0}, "on_each_pair's_order": {"agree": 1, "disagree": 0}}, "HSE06 against r²SCAN": {"on_each_member's_sign": {"agree": 2, "disagree": 0}, "on_each_pair's_order": {"agree": 1, "disagree": 0}, "mean_difference": -0.01, "mean_absolute_difference_as_percent_of_the_mean_size": 0.3, "mean_absolute_difference_in_changes_between_members_as_percent_of_their_mean_size": 0.0}, "PBEsol against r²SCAN": {"on_each_member's_sign": {"agree": 2, "disagree": 0}, "on_each_pair's_order": {"agree": 1, "disagree": 0}, "mean_difference": -0.055, "mean_absolute_difference_as_percent_of_the_mean_size": 1.9, "mean_absolute_difference_in_changes_between_members_as_percent_of_their_mean_size": 4.5}}}, {"quantity": "Cl 2p3/2 binding energy from the clean face's vacuum level, in eV", "methods_and_checks": ["Plane-wave PAW DFT in VASP 6.6.1, as the difference of total energies with and without a core hole, corrected on a surface for the hole's periodic images. Each functional takes the same structure, which r²SCAN+rVV10 in our DFT code relaxed, mostly from a learned potential's proposal. Each element's binding energies are tied to one measured line, so the functionals' agreement on their size shows little, and it's their changes between members that test them. The runs have a frozen core, and on our test molecules r²SCAN's 2p shifts of Al, Si, P and S were on average 6 to 7% larger than all-electron PySCF's, by up to 0.6 eV, and some metals' were off by as large a share or more. A small shift whose initial- and final-state parts nearly cancel can be off by a larger one. A member with unlike atoms of an element gives the sort that its note names. Unless the quantity names an element, that atom can be of another element from one member to the next, as the one that binds comes first. Outside metals each face has its own zero, its vacuum level, so a change of binding energy between faces includes that of their potentials, and spectra wouldn't show it as it stands. Members can differ in their site and coverage, and their own records have the known errors."], "members": [{"member": "Si(100)-(2×1), with one H on each dimer atom", "note": "2p3/2 of Cl in AlCl3, bonded to Al; its sort is unchecked against measurements", "r²SCAN": 203.92, "HSE06": 203.89, "PBEsol": 203.89}, {"member": "Si₀.₅Ge₀.₅(100)-(2×1), with one H on each dimer atom", "note": "2p3/2 of Cl in AlCl3, bonded to Al; its sort is unchecked against measurements", "r²SCAN": 203.83, "HSE06": 203.8, "PBEsol": 203.81}], "agreement": {"margin": 0.1, "all methods": {"on_each_member's_sign": {"agree": 2, "disagree": 0}, "on_each_pair's_order": {"agree": 0, "disagree": 0, "too_close_to_tell": 1}}, "HSE06 against r²SCAN": {"on_each_member's_sign": {"agree": 2, "disagree": 0}, "on_each_pair's_order": {"agree": 0, "disagree": 0, "too_close_to_tell": 1}, "mean_difference": -0.03, "mean_absolute_difference_as_percent_of_the_mean_size": 0.0, "mean_absolute_difference_in_changes_between_members_as_percent_of_their_mean_size": null}, "PBEsol against r²SCAN": {"on_each_member's_sign": {"agree": 2, "disagree": 0}, "on_each_pair's_order": {"agree": 0, "disagree": 0, "too_close_to_tell": 1}, "mean_difference": -0.025, "mean_absolute_difference_as_percent_of_the_mean_size": 0.0, "mean_absolute_difference_in_changes_between_members_as_percent_of_their_mean_size": null}}}, {"quantity": "shift from free AlCl3's Cl bonded to Al, in eV", "methods_and_checks": ["Plane-wave PAW DFT in VASP 6.6.1, as the difference of total energies with and without a core hole, corrected on a surface for the hole's periodic images. Each functional takes the same structure, which r²SCAN+rVV10 in our DFT code relaxed, mostly from a learned potential's proposal. Each element's binding energies are tied to one measured line, so the functionals' agreement on their size shows little, and it's their changes between members that test them. The runs have a frozen core, and on our test molecules r²SCAN's 2p shifts of Al, Si, P and S were on average 6 to 7% larger than all-electron PySCF's, by up to 0.6 eV, and some metals' were off by as large a share or more. A small shift whose initial- and final-state parts nearly cancel can be off by a larger one. A member with unlike atoms of an element gives the sort that its note names. Unless the quantity names an element, that atom can be of another element from one member to the next, as the one that binds comes first. Outside metals each face has its own zero, its vacuum level, so a change of binding energy between faces includes that of their potentials, and spectra wouldn't show it as it stands. Members can differ in their site and coverage, and their own records have the known errors."], "members": [{"member": "Si(100)-(2×1), with one H on each dimer atom", "note": "2p3/2 of Cl in AlCl3, bonded to Al; counted from free AlCl3's Cl bonded to Al; its sort is unchecked against measurements", "r²SCAN": -2.51, "HSE06": -2.54, "PBEsol": -2.55}, {"member": "Si₀.₅Ge₀.₅(100)-(2×1), with one H on each dimer atom", "note": "2p3/2 of Cl in AlCl3, bonded to Al; counted from free AlCl3's Cl bonded to Al; its sort is unchecked against measurements", "r²SCAN": -2.6, "HSE06": -2.62, "PBEsol": -2.63}], "agreement": {"margin": 0.1, "all methods": {"on_each_member's_sign": {"agree": 2, "disagree": 0}, "on_each_pair's_order": {"agree": 0, "disagree": 0, "too_close_to_tell": 1}}, "HSE06 against r²SCAN": {"on_each_member's_sign": {"agree": 2, "disagree": 0}, "on_each_pair's_order": {"agree": 0, "disagree": 0, "too_close_to_tell": 1}, "mean_difference": -0.025, "mean_absolute_difference_as_percent_of_the_mean_size": 1.0, "mean_absolute_difference_in_changes_between_members_as_percent_of_their_mean_size": null}, "PBEsol against r²SCAN": {"on_each_member's_sign": {"agree": 2, "disagree": 0}, "on_each_pair's_order": {"agree": 0, "disagree": 0, "too_close_to_tell": 1}, "mean_difference": -0.035, "mean_absolute_difference_as_percent_of_the_mean_size": 1.4, "mean_absolute_difference_in_changes_between_members_as_percent_of_their_mean_size": null}}}]}